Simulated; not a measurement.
{"formula": "Mn3O5F", "space_group": "Pmn2_1", "property": "a calculation that gave no result", "of": {"calculation": "magnetocrystalline anisotropy", "settings": {"functional": "r2SCAN", "self-consistent": false}}, "method": {"name": "magnetocrystalline anisotropy, for the crystal as relaxed in r²SCAN+U (U = 1.7 eV on Mn)", "program": "dft"}, "notes": ["The remaining notes are on the crystal's structure and ground state.", "r²SCAN+U can choose the wrong magnetic order, or give one to a crystal that really has none."], "caution": "The crystal's structure or ground state is in some doubt; see the notes after the results.", "structure": {"cell": {"a": 2.961, "b": 4.46, "c": 13.407}, "sites": [["Mn", "2a", 0, 0.22, 0], ["Mn", "2a", 0, 0.2209, 0.3199], ["Mn", "2a", 0, 0.2762, 0.6597], ["O", "2a", 0, 0.5358, 0.2253], ["O", "2a", 0, 0.5769, 0.5587], ["O", "2a", 0, 0.9206, 0.0957], ["O", "2a", 0, 0.9551, 0.4307], ["O", "2a", 0, 0.9679, 0.7611], ["F", "2a", 0, 0.5446, 0.8937]], "relaxed_in": "r²SCAN+U (U = 1.7 eV on Mn)", "starting_structure": "a calculated one from the Alexandria database"}, "ground_state": {"method": "r²SCAN+U", "program": "dft", "energy_above_hull_meV_per_atom": 37, "magnetic_order": "ferromagnetic"}, "notes_on_the_results": {"notes": ["The anisotropy is not settled, since the spins' response to spin–orbit coupling comes out unstable. An unstable response may be the method's fault, or the calculated collinear order may be no minimum.", "The remaining notes are on the crystal's structure and ground state.", "The crystal comes out as a metal with its U, which suits insulators: a U favours moments, and an order of charges or orbitals that would open a gap can be missed."]}, "run_times": {"this_calculation": ["r²SCAN single point with force-theorem magnetic anisotropy, stopped by an error, 3 runs (18 atoms, 294 k-points, spin-polarised): 1.8 to 3.0 min each on 16 vCPUs, summing to 7.2 min."]}}